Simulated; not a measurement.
{"formula": "CaAgCrF6", "space_group": "P-31c", "property": "relaxed structure and formation energy", "method": {"name": "r²SCAN+U (U = 1 eV on Cr)", "program": "dft", "known_error": "On oxides and halides with a U in our tests, it missed measured formation enthalpies by 0.03 eV per atom and volumes by 1% on average. Its competing phases and elements may have used any of our builds. Put on one zero, their energies agreed within 0.13 meV per atom in nine of ten, but about one magnetic run in fifty ended in another state."}, "notes": ["A learned potential took the relaxation's first steps, and DFT finished it. No distortion of lower symmetry was looked for, except any that an order of spins or orbitals brings, so the crystal may be unstable against one.", "The hull is built from a list of measured and predicted phases of these elements, in the same method. Most of those were relaxed by a learned potential and then loosely by DFT, which in a few left the potential's cell as it was.", "The energies of the metals with a U, and of O₂, F₂ and Cl₂, each have a shift that is fitted to measured formation enthalpies.", "In our tests on fluorides of Cr and Co, the method favoured the metal's higher valence by about 0.2 eV per metal atom, which bears on the energy above the hull.", "The formation energy is relative to fcc Ag, fcc Ca, Cr's fitted energy and F₂'s fitted energy.", "Our list of phases has no other structure of this formula, so none was compared.", "In our tests on five chlorides and bromides, the gap in r²SCAN with a U was up to 1.5 eV too narrow. We have tested no fluoride, whose gap may be several eV too narrow.", "r²SCAN+U can choose the wrong magnetic order, or give one to a crystal that really has none."], "caution": "Some of these results are doubtful; see the notes after them.", "values": {"formation_energy_eV_per_atom": -2.999, "energy_above_hull_meV_per_atom": 50, "band_gap_eV": 3.32, "gap_is_direct": false, "least_direct_gap_eV": 3.38, "density_g_per_cm3": 3.99, "volume_Å3_per_atom": 14.51, "magnetic_order": "ferromagnetic", "kind_of_order_is_decided_in_this_method": false, "net_moment_μB_per_formula_unit": 3.0, "dimensions_of_bonding": 3, "is_polar": false, "nearest_neighbours_Å": {"Cr–F": 1.92, "Ca–F": 2.27, "Ag–F": 2.46}, "neighbours": {"Ag": "6 F at 2.46 Å [AgF₆ octahedron, angles 85 to 95°]", "Ca": "6 F at 2.27 Å", "Cr": "6 F at 1.92 Å [CrF₆ octahedron, angles 85 to 93°]", "F": "1 Cr at 1.92 Å, 1 Ca at 2.27 Å and 1 Ag at 2.46 Å"}, "shortest_distances_of_other_pairs_Å": {"Ca–Cr": 3.28}, "lowest_mixture_of_other_formulas": [{"formula": "Ag2CrF5", "space_group": "C2/c", "share_of_atoms": 0.444, "formation_energy_eV_per_atom": -2.145, "structure_is_from": "Alexandria"}, {"formula": "CaF2", "space_group": "Fm-3m", "share_of_atoms": 0.333, "formation_energy_eV_per_atom": -4.259, "structure_is_from": "the Materials Project"}, {"formula": "CrF3", "space_group": "R-3c", "share_of_atoms": 0.222, "formation_energy_eV_per_atom": -3.044, "structure_is_from": "the Materials Project"}], "energy_above_that_mixture_meV_per_atom": 50}, "structure": {"cell": {"a": 5.682, "c": 9.343}, "sites": [["Ag", "2b", 0, 0, 0], ["Ca", "2c", "1/3", "2/3", 0.25], ["Cr", "2d", "2/3", "1/3", 0.25], ["F", "12i", 0.0453, 0.3896, 0.6376]], "relaxed_in": "r²SCAN+U (U = 1 eV on Cr)", "before_relaxation": {"source": "a calculated one from the Alexandria database", "space_group": "P-31c", "cell": {"a": 5.759, "c": 9.675}, "sites": [["Ag", "2b", 0, 0, 0], ["Ca", "2c", "1/3", "2/3", 0.25], ["Cr", "2d", "2/3", "1/3", 0.25], ["F", "12i", 0.0428, 0.3883, 0.6397]]}}, "notes_on_the_results": {"notes": ["The lowest orders that were compared lie within 1 meV per magnetic atom of each other, so in this method the crystal would order only below about 10 K, if at all, unless other pairs of spins couple more strongly.", "Through its 6 F, Ag shares corners with 6 Ca and 6 Cr. Through its 6 F, Ca shares edges with 3 Cr, and corners with 6 Ag. Through its 6 F, Cr shares edges with 3 Ca, and corners with 6 Ag.", "The magnetic order is undecided, since the lowest states are too close to rank with confidence.", "The gap depends on the order: in r²SCAN+U and on the same k-points, another state, with opposed spins and no net moment, has a gap that is 0.22 eV wider.", "Occupations of the d shells' natural orbitals, out of 1 for each spin, with U = 1 eV on Cr: Cr, majority 0.97 × 3, 0.24 × 2 and minority 0.20 × 2, 0.09 × 2, 0.08.", "The band gap is indirect, from Γ to a point near k = (0.66, −0.33, 0.35). Both edges of the gap belong to the majority spin. The least direct gap within one spin lies at a point near k = (0.62, −0.3, 0.38). Here k is in the reciprocal axes of the conventional cell."]}, "run_times": {"relaxation_and_ground_state": ["The learned potential PET-OMat, first guess at the structure, which DFT may not use (18 atoms): 9 s on 4 vCPUs (Intel Xeon).", "r²SCAN+U single point, 8 runs: from 8 s (18 atoms, 24 k-points, light settings) to 45 s (36 atoms, 12 k-points, spin-polarised, light settings) on 4 vCPUs (AMD EPYC), summing to 3.1 min.", "r²SCAN+U single point, 3 runs (spin-polarised): from 13 s (36 atoms, 12 k-points, light settings) to 15 s (18 atoms, 196 k-points) on 16 vCPUs (AMD EPYC), summing to 43 s.", "r²SCAN+U relaxation (18 atoms, 48 k-points, spin-polarised, 7 steps): 13 s on 16 vCPUs (AMD EPYC).", "r²SCAN+U single point with band energies, 3 runs (18 atoms, 196 k-points, spin-polarised): from 20 s (bands at 42 k-points) to 34 s (bands at 28 k-points) on 16 vCPUs, summing to 76 s.", "Together these used 48 vCPU-minutes."]}}